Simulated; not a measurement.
{"formula": "YNiRhSi2", "space_group": "I-4m2", "property": "orbital make-up of the electronic states", "method": {"name": "r²SCAN, with Löwdin's projections of the states", "program": "our DFT code", "known_error": "In our tests on 61 crystals, our DFT code and VASP agreed within 0.05 eV on a centre and 1 point on a share nine times in ten, but another choice of orbitals often changes a share by 10 to 60% of itself, and typically moves a centre by 0.1 eV, or by 0.3 for an early metal's d and 0.7 for a metal's p."}, "notes": ["Our DFT code projects the states on free atoms' orbitals, made orthogonal by Löwdin's method, and our own script averages over energy, so counts and shares are approximate.", "A shell's centre is the mean energy of the middle 80% of its filled states, over all its element's atoms, and its marks are the means around their 10% and 90% points. Its count includes its share of the bonds, so a formally empty shell has one too.", "Energies are from the Fermi level, and states are counted down to −12 eV, or −17 for Y 4d and Si 3p. A shell may have gaps between its marks, so its centre is a mean and needn't be a level. Weight in a distant band can pull a mark far out, and the centre too.", "Densities of states are of both spins, and are converged to about 5%, except beside narrow peaks and in dips. Those at the Fermi level are averaged over about 0.1 eV, so beside a steep edge they take in its tail.", "The rest of the states lies in shells that aren't named, such as most elements' outer s, or in no orbital, as between the atoms. Most metals' empty p shells aren't projected on, so their neighbours' counts and shares take in part of that weight.", "The d shell of Y is wide enough to take in part of the neighbours' states, so its weight in the filled states and at the Fermi level can be too high."], "caution": "The crystal's structure or ground state is in some doubt; see the notes after the results.", "values": {"filled_shells": {"Y 4d": {"electrons_per_atom": 2.2, "centre_eV": -2.95, "lower_mark_eV": -8.2, "upper_mark_eV": -0.4}, "Ni 3d": {"electrons_per_atom": 8.8, "centre_eV": -2.54, "lower_mark_eV": -4.1, "upper_mark_eV": -1.3}, "Rh 4d": {"electrons_per_atom": 8.4, "centre_eV": -3.53, "lower_mark_eV": -5.6, "upper_mark_eV": -1.5}, "Si 3p": {"electrons_per_atom": 2.9, "centre_eV": -3.9, "lower_mark_eV": -6.7, "upper_mark_eV": -1.1}}, "states_at_the_fermi_level_per_eV_per_atom": 0.45, "mean_states_per_eV_per_atom_in_ranges_from_the_fermi_level": {"−1.5 to 0 eV": 0.48, "−0.3 to 0 eV": 0.44, "0 to 0.3 eV": 0.71, "0 to 1.5 eV": 0.43}, "shares_at_the_fermi_level_percent": {"Ni 3d": 26, "Rh 4d": 23, "Y 4d": 22, "Si 3p": 21, "the rest": 8}, "states_at_the_fermi_level_per_eV_per_atom_of_its_element": {"Y 4d": 0.51, "Ni 3d": 0.58, "Rh 4d": 0.52, "Si 3p": 0.24}}, "structure": {"cell": {"a": 3.967, "c": 9.887}, "sites": [["Y", "2a", 0, 0, 0], ["Ni", "2c", 0, 0.5, 0.25], ["Rh", "2d", 0, 0.5, 0.75], ["Si", "4e", 0, 0, 0.3782]], "relaxed_in": "r²SCAN", "starting_structure": "a calculated one from the Open Quantum Materials Database"}, "ground_state": {"method": "r²SCAN", "program": "our DFT code", "energy_above_hull_meV_per_atom": 39, "magnetic_order": "antiferromagnetic", "kind_of_order_is_decided_in_this_method": false}, "notes_on_the_results": {"notes": ["Within 1.5 eV of the Fermi level the density of states, per eV and atom and averaged over about 0.1 eV, is highest (0.75) at +0.15 eV. Within 1.5 eV of the Fermi level it is lowest (0.21) at the upper end of that range.", "The remaining notes are on the crystal's structure and ground state.", "The magnetic order is undecided, since the lowest states are too close to rank with confidence. DFT often gives a metal weak moments that the real one lacks, so this one's may not be real."]}, "run_times": {"this_property": ["Our DFT code, r²SCAN single point with density of states (10 atoms, 7×7×7 k-mesh, 2,352-point k-mesh for the density of states, spin-polarised): 91 s on 16 vCPUs (AMD EPYC)."]}}